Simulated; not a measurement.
{"material": "A free film of β (C2/m) Ga2O3 with (100) faces, 6 layers of cations thick, in a 2×1 cell, at its crystal's own lattice, bare, doped with 1 × (1 Si for Ga and 1 N for O) in the cell", "series": ["A free film of β (C2/m) Ga2O3 with (100) faces, 6 layers of cations thick, in a 2×1 cell, at its crystal's own lattice, bare, doped with 1 × (a dopant's neutral group) in the cell. What changes is the dopant."], "method": "Plane-wave PAW DFT in VASP 6.6.1, with static nuclei and a 600 eV cutoff, on a neutral periodic film of Ga23SiO35N with 14 Å of vacuum and a dipole correction. It was cut from the crystal's r²SCAN+rVV10 structure (indexed on a cell of 12.246, 3.042 and 5.813 Å at 90.0°, 103.8° and 90.0°), with a face of 6.084 × 5.813 Å at 90.0°. Energies are on a 3×3 k-mesh. Levels are on a 3×4 one with Γ, which can miss a band's edge, and so are HSE06's energies, as differences from r²SCAN+rVV10's. One-shot HSE06 is HSE06's energy and levels on r²SCAN+rVV10's orbitals, without self-consistency. There is no vibrational energy, substrate or electrode. The cell has 24 cation sites, 4 in each layer, so the dopants aren't dilute. At each depth the learned potential PET-MAD, with an electrostatic term of ours, searched their sites and surroundings, from the undoped film's r²SCAN+rVV10 structure. The dopants stay in the named layers of cations, or for an anion beside them, and anything that only balances their charge may lie about a layer further. The middle is only 2 layers under a face's, so it isn't the bulk. It is both central layers, which dopants may share, so the sign of the vacuum's step there can depend on which the search took. r²SCAN+rVV10 relaxed the lowest few, with every atom free and steps from PET-MAD, and the other functionals' values are single points on the lowest that keeps the phase, or failing that the lowest. For the solution energy the undoped film takes up 1 cation of α-cristobalite and 1 NH3 and gives off 1 cation of β-Ga2O3 and 1.5 H2O, with molecules as free ones at 0 K. By our own mark, a doped film keeps its phase if the bonds of the half of its cations that lie furthest from the dopants are, as vectors, within 0.16 Å of the undoped film's on average.", "known_errors": ["r²SCAN+rVV10's segregation energies, against 4 estimated from annealed surfaces (Y in ZrO2 and Al2O3, Ca in MgO and Mg in Al2O3): 143% off on average (our mark is 50%), and 3 are too large in size; 4 of 4 have the right sign. This missed our marks. Their trends across dopants, and the solution energies, are unchecked.", "The crystals' ionisation energies in HSE06, one-shot or self-consistent, against 9 from photoemission on oxides and GaN: 7% off on average (our mark is 10%), and 3 are too large in size; the changes between them are 71% off (mark 50%), and 24 of 27 go the right way. This missed our marks.", "A search with twice the effort, from another seed, found a lower form, by over 0.05 eV a cell, in 3 of 35 of the dopants' depths that keep their phase. The largest gain was 1.05 eV a cell, or 70% of their mean solution energy.", "In PBEsol, Quantum ESPRESSO's energies for each area differ from VASP's by 1.1% on average, in 82 of our bare films.", "On average over the 11 of our bare Ga2O3 films that had both, one-shot HSE06 differs from self-consistent HSE06 by 0.3% in the energy for each area, +0.09 eV (+1.2%) in the ionisation energy and +0.02 eV (+0.5%) in the gap.", "A dopant's own empty level may be further off. One-shot gaps are wider than self-consistent ones by 10% in TiO2, 32% in CeO2, and within 5% of them in our other compounds that had both.", "A doped film often has several nearly tied forms, and which is lowest can change the vacuum's step by 1 eV, or as much as its whole size."], "thickness_at_the_crystal's_density_nm": 1.78, "segregation_energy_eV_per_Si": {"about": "The film's energy with the dopants there, over that with them in its middle.", "in the top layer": {"r²SCAN+rVV10": 0.139, "r²SCAN": 0.152, "PBEsol": 0.167, "LDA": 0.117, "one-shot HSE06": 0.178, "methods_agree_on_the_sign": "yes"}, "in the second layer": {"r²SCAN+rVV10": -0.144, "r²SCAN": -0.145, "PBEsol": -0.133, "LDA": -0.142, "one-shot HSE06": -0.139, "methods_agree_on_the_sign": "yes"}}, "about_the_edges": "Against the vacuum beside each face. The film's own edges are its last filled and first empty levels, wherever in the film they lie.", "the_undoped_film's_own_edges_eV": {"r²SCAN+rVV10": {"top": {"ionisation_energy": 7.34, "electron_affinity": 4.44}, "bottom": {"ionisation_energy": 7.34, "electron_affinity": 4.44}, "gap": 2.9}, "one-shot HSE06": {"top": {"ionisation_energy": 8.18, "electron_affinity": 4.12}, "bottom": {"ionisation_energy": 8.18, "electron_affinity": 4.12}, "gap": 4.05}}, "about_the_sites": "Coordinations are Hoppe's effective ones, with their weighted bond lengths, and charges are Bader's.", "with_the_dopants": {"in the top layer": {"search": "PET-MAD relaxed 573 starts, of which 0 left the phase, and r²SCAN+rVV10 relaxed 2. Of PET-MAD's starts, 1 came from the forms that like dopants or hosts take. The others ended +0.25 eV from this one.", "r²SCAN+rVV10_change_in_the_bonds_far_from_them_A": 0.0, "that_change_in_each_layer_from_the_top_A": [0.14, 0.05, 0.01, 0.0, 0.0, 0.0], "solution_energy_eV_per_Si": {"r²SCAN+rVV10": 2.276, "r²SCAN": 2.364, "PBEsol": 2.072, "LDA": 2.155, "one-shot HSE06": 2.333, "methods_agree_on_the_sign": "yes"}, "change_from_the_undoped_film_in_the_top's_vacuum_over_the_bottom's_eV": {"r²SCAN+rVV10": 0.61, "r²SCAN": 0.61, "PBEsol": 0.55, "LDA": 0.54}, "the_film's_own_edges_eV": {"r²SCAN+rVV10": {"top": {"ionisation_energy": 6.57, "electron_affinity": 4.98}, "bottom": {"ionisation_energy": 5.96, "electron_affinity": 4.37}, "gap": 1.59}, "one-shot HSE06": {"top": {"ionisation_energy": 7.25, "electron_affinity": 4.66}, "bottom": {"ionisation_energy": 6.64, "electron_affinity": 4.05}, "gap": 2.59}}, "r²SCAN+rVV10_sites": [{"what": "Si", "depth_under_the_top_layer_A": 0.31, "coordination": 4.0, "bond_A": 1.7, "bader_charge_e": 3.15}, {"what": "N", "depth_under_the_top_layer_A": -0.47, "distances_to_those_before_A": [1.73], "as": "1 N on 3 cations at 1.86 Å, -1.85 e"}]}, "in the second layer": {"search": "PET-MAD relaxed 573 starts, of which 0 left the phase, and r²SCAN+rVV10 relaxed 3. Of PET-MAD's starts, 1 came from the forms that like dopants or hosts take. The others ended +0.26 and +0.27 eV from this one.", "r²SCAN+rVV10_change_in_the_bonds_far_from_them_A": 0.01, "that_change_in_each_layer_from_the_top_A": [0.05, 0.13, 0.05, 0.02, 0.01, 0.0], "solution_energy_eV_per_Si": {"r²SCAN+rVV10": 1.993, "r²SCAN": 2.066, "PBEsol": 1.772, "LDA": 1.897, "one-shot HSE06": 2.016, "methods_agree_on_the_sign": "yes"}, "change_from_the_undoped_film_in_the_top's_vacuum_over_the_bottom's_eV": {"r²SCAN+rVV10": -0.68, "r²SCAN": -0.68, "PBEsol": -0.63, "LDA": -0.64}, "the_film's_own_edges_eV": {"r²SCAN+rVV10": {"top": {"ionisation_energy": 6.61, "electron_affinity": 4.0}, "bottom": {"ionisation_energy": 7.29, "electron_affinity": 4.68}, "gap": 2.61}, "one-shot HSE06": {"top": {"ionisation_energy": 7.29, "electron_affinity": 3.69}, "bottom": {"ionisation_energy": 7.97, "electron_affinity": 4.37}, "gap": 3.6}}, "r²SCAN+rVV10_sites": [{"what": "Si", "depth_under_the_top_layer_A": 2.6, "coordination": 4.0, "bond_A": 1.685, "bader_charge_e": 3.18}, {"what": "N", "depth_under_the_top_layer_A": 3.43, "distances_to_those_before_A": [1.72], "as": "1 N on 4 cations at 1.94 Å, -1.89 e"}]}, "in the middle": {"search": "PET-MAD relaxed 573 starts, of which 0 left the phase, and r²SCAN+rVV10 relaxed 3. Of PET-MAD's starts, 1 came from the forms that like dopants or hosts take. The others ended +0.20 and +0.22 eV from this one.", "r²SCAN+rVV10_change_in_the_bonds_far_from_them_A": 0.01, "that_change_in_each_layer_from_the_top_A": [0.0, 0.01, 0.05, 0.13, 0.05, 0.02], "solution_energy_eV_per_Si": {"r²SCAN+rVV10": 2.137, "r²SCAN": 2.211, "PBEsol": 1.905, "LDA": 2.039, "one-shot HSE06": 2.155, "methods_agree_on_the_sign": "yes"}, "change_from_the_undoped_film_in_the_top's_vacuum_over_the_bottom's_eV": {"r²SCAN+rVV10": -0.7, "r²SCAN": -0.7, "PBEsol": -0.65, "LDA": -0.65}, "the_film's_own_edges_eV": {"r²SCAN+rVV10": {"top": {"ionisation_energy": 6.51, "electron_affinity": 4.3}, "bottom": {"ionisation_energy": 7.2, "electron_affinity": 4.99}, "gap": 2.21}, "one-shot HSE06": {"top": {"ionisation_energy": 7.18, "electron_affinity": 3.99}, "bottom": {"ionisation_energy": 7.88, "electron_affinity": 4.69}, "gap": 3.19}}, "r²SCAN+rVV10_sites": [{"what": "Si", "depth_under_the_top_layer_A": 8.48, "coordination": 4.0, "bond_A": 1.691, "bader_charge_e": 3.17}, {"what": "N", "depth_under_the_top_layer_A": 9.35, "distances_to_those_before_A": [1.72], "as": "1 N on 4 cations at 1.95 Å, -1.89 e"}]}}, "r²SCAN+rVV10_structure_with_the_dopants_in_the_second_layer": {"cell_A": [[6.084, 0.0, 0.0], [0.0, 5.813, 0.0], [0.0, 0.0, 29.9]], "fractional_positions": {"O": "0.7498 0.7032 0.7667; 0.7499 0.2734 0.7665; 0.2498 0.7007 0.7637; 0.2499 0.2771 0.7635; 0.5019 0.9871 0.7025; 0.9978 0.9871 0.7025; 0.5208 0.4886 0.6913; 0.9788 0.4886 0.6913; 0.7498 0.2391 0.6351; 0.2498 0.1913 0.6350; 0.2498 0.7562 0.6305; 0.4979 0.9662 0.5692; 0.0019 0.9662 0.5692; 0.0054 0.5126 0.5658; 0.4944 0.5127 0.5658; 0.7500 0.2314 0.5017; 0.2500 0.2298 0.5010; 0.7500 0.7436 0.4995; 0.2500 0.7461 0.4980; 0.5007 0.4617 0.4337; 0.9995 0.4617 0.4337; 0.5012 0.0132 0.4315; 0.9992 0.0132 0.4315; 0.2503 0.2132 0.3703; 0.7503 0.2129 0.3702; 0.2503 0.7703 0.3683; 0.7503 0.7698 0.3682; 0.5003 0.4868 0.3057; 0.0005 0.4868 0.3057; 0.5004 0.9936 0.2985; 0.0005 0.9936 0.2985; 0.7504 0.7073 0.2339; 0.2504 0.7073 0.2339; 0.7504 0.2755 0.2334; 0.2504 0.2755 0.2333", "Ga": "0.5027 0.4888 0.7563; 0.9971 0.4888 0.7563; 0.7499 0.9883 0.7376; 0.2498 0.9889 0.7360; 0.2498 0.4766 0.6582; 0.5058 0.9852 0.6366; 0.9936 0.9854 0.6366; 0.7499 0.7181 0.5649; 0.2498 0.7274 0.5622; 0.4988 0.2372 0.5359; 0.0012 0.2372 0.5359; 0.5018 0.7379 0.4638; 0.9982 0.7379 0.4638; 0.7501 0.2503 0.4372; 0.2501 0.2509 0.4369; 0.0001 0.9762 0.3638; 0.5005 0.9762 0.3638; 0.2504 0.4921 0.3399; 0.7504 0.4916 0.3399; 0.7504 0.9921 0.2629; 0.2504 0.9921 0.2629; 0.5005 0.4911 0.2423; 0.0005 0.4911 0.2423", "Si": "0.7498 0.4937 0.6597", "N": "0.7498 0.7522 0.6318"}}, "run_times": ["a crystal's r²SCAN+rVV10 relaxation in VASP, with steps from PET-MAD, 2 runs (10 to 12 atoms): 489 to 616 s each on 16 vCPUs (AMD EPYC).", "a search of the faces with the learned potential PET-MAD, 4 runs (30 to 60 atoms): 108 to 244 s each on 16 vCPUs (AMD EPYC).", "a film's r²SCAN+rVV10 relaxation in VASP, with steps from PET-MAD (30 atoms): 714 s on 16 vCPUs (Intel Xeon).", "a film's r²SCAN+rVV10 relaxation in VASP, with steps from PET-MAD, 9 runs (60 atoms): 837 to 1,512 s each on 32 vCPUs (AMD EPYC, Intel Xeon).", "a search of the dopants' sites with the learned potential PET-MAD, 12 runs (60 atoms): 86 to 191 s each on 32 vCPUs (AMD EPYC, Intel Xeon).", "a search of the dopants' sites with the learned potential PET-MAD, 3 runs (60 atoms): 17 to 25 s each on 8 vCPUs (AMD EPYC).", "a film's single points in VASP, in r²SCAN+rVV10, r²SCAN, PBEsol and the LDA, with Bader's charges by critic2, 4 runs (60 atoms): 1,179 to 1,590 s each on 32 vCPUs (AMD EPYC, Intel Xeon).", "a film's one-shot HSE06 single point in VASP, after one in r²SCAN+rVV10, 4 runs (60 atoms): 1,651 to 3,395 s each on 32 vCPUs (AMD EPYC).", "a crystal's single points in VASP, in r²SCAN+rVV10, r²SCAN, PBEsol and the LDA, with Bader's charges by critic2, 3 runs (10 to 20 atoms): 281 to 349 s each on 16 vCPUs (AMD EPYC, Intel Xeon).", "a crystal's one-shot HSE06 single point in VASP, after one in r²SCAN+rVV10, 3 runs (10 to 20 atoms): 264 to 770 s each on 16 vCPUs (AMD EPYC).", "a molecule's r²SCAN+rVV10 relaxation in VASP, and its single points in the other functionals, 2 runs (3 to 4 atoms): 344 to 457 s each on 16 vCPUs (AMD EPYC, Intel Xeon)."]}